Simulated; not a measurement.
{"series": "Wet etching by water, with 3 further water molecules: SiR with three bridges to the cage Si₄O₆", "what_changes": "the group R on the centre", "about": "These values are gathered from the members' own records, and the series may have further members that aren't given here. A pair of members is compared in the methods that have both. The methods disagree on it if two put it in opposite orders, each by more than any stated margin, and it's otherwise too close to tell if one is within that margin. Signs are counted likewise. A percentage is null where the mean size is within the margin. Agreement between methods doesn't show that they're right.", "quantities": [{"quantity": "the free-energy barrier at 25 °C, in kJ/mol, as the largest rise from the separate reactants, their complex or an intermediate", "methods_and_checks": ["Each cluster is a free molecule, whose name gives the bond that breaks after a dash, or as atoms 1 and 2 of its SMILES, and one step's rate isn't a film's etch rate. The functionals' values are def2-TZVPD single points by PySCF 2.15.1, in SMD water unless another continuum is named, on B3LYP-D4's structures, which a learned potential proposed, and with B3LYP-D4's vibrations. Any CCSD(T) is Psi4 1.11's DLPNO, with MP2's correction to the basis limit and ωB97M-V's solvation. The separate reactants are the cluster alone, and the etchant with its waters, each at 1 mol/L but for water, which is pure. Every method's barrier is along the path whose top is the lowest found by ωB97M-V, though it may start from a minimum beside that path, and every method's highest free energy is on that same path, which needn't be the lowest by the other methods. These calculations missed their check against measurements. ωB97M-V's barriers are 13 kJ/mol (17%) off on average for molecules in water, and order 49 of 53 clearly different pairs rightly, but its differences are about as far off as the measured ones are large. Against films' etch rates it's 27 kJ/mol (30%) off for Si, Ge and their compounds, and 44 (54%) too low for metals' oxides. It orders only 24 of 35 clear pairs of films rightly, and wrongly makes nitride faster than silica in dilute HF, and Ge slower than Si in H₂O₂."], "members": [{"member": "Si(OH)–O at a corner of the cage Si₄O₆, whose other corners bear H", "note": "Associative.", "ωB97M-V": 62.5, "PBE0-D3(BJ)": 58.3, "r²SCAN-D4": 50.2, "LC-ωPBE-D3(BJ)": 61.4, "ωB97M-V in C-PCM": 72.0}, {"member": "SiF–O at a corner of the cage Si₄O₆, whose other corners bear H", "note": "Associative.", "ωB97M-V": 29.5, "PBE0-D3(BJ)": 32.6, "r²SCAN-D4": 28.6, "LC-ωPBE-D3(BJ)": 32.1, "ωB97M-V in C-PCM": 35.3}, {"member": "SiH–O at a corner of the cage Si₄O₆, whose other corners bear H", "note": "Associative.", "ωB97M-V": 52.9, "PBE0-D3(BJ)": 46.6, "r²SCAN-D4": 39.2, "LC-ωPBE-D3(BJ)": 49.0, "ωB97M-V in C-PCM": 65.6}, {"member": "Si(CH₃)–O at a corner of the cage Si₄O₆, whose other corners bear H", "note": "Direct.", "ωB97M-V": 84.6, "PBE0-D3(BJ)": 79.8, "r²SCAN-D4": 70.0, "LC-ωPBE-D3(BJ)": 81.0, "ωB97M-V in C-PCM": 96.3}], "agreement": {"margin": 4.0, "all methods": {"on_each_member's_sign": {"agree": 4, "disagree": 0}, "on_each_pair's_order": {"agree": 6, "disagree": 0}}, "PBE0-D3(BJ) against ωB97M-V": {"on_each_member's_sign": {"agree": 4, "disagree": 0}, "on_each_pair's_order": {"agree": 6, "disagree": 0}, "mean_difference": -3.05, "mean_absolute_difference_as_percent_of_the_mean_size": 8.0, "mean_absolute_difference_in_changes_between_members_as_percent_of_their_mean_size": 16.5}, "r²SCAN-D4 against ωB97M-V": {"on_each_member's_sign": {"agree": 4, "disagree": 0}, "on_each_pair's_order": {"agree": 6, "disagree": 0}, "mean_difference": -10.4, "mean_absolute_difference_as_percent_of_the_mean_size": 18.1, "mean_absolute_difference_in_changes_between_members_as_percent_of_their_mean_size": 24.3}, "LC-ωPBE-D3(BJ) against ωB97M-V": {"on_each_member's_sign": {"agree": 4, "disagree": 0}, "on_each_pair's_order": {"agree": 6, "disagree": 0}, "mean_difference": -1.5, "mean_absolute_difference_as_percent_of_the_mean_size": 4.9, "mean_absolute_difference_in_changes_between_members_as_percent_of_their_mean_size": 12.6}, "ωB97M-V in C-PCM against ωB97M-V": {"on_each_member's_sign": {"agree": 4, "disagree": 0}, "on_each_pair's_order": {"agree": 6, "disagree": 0}, "mean_difference": 9.92, "mean_absolute_difference_as_percent_of_the_mean_size": 17.3, "mean_absolute_difference_in_changes_between_members_as_percent_of_their_mean_size": 13.1}}}, {"quantity": "the path's highest free energy above the separate reactants at 25 °C, in kJ/mol", "methods_and_checks": ["Each cluster is a free molecule, whose name gives the bond that breaks after a dash, or as atoms 1 and 2 of its SMILES, and one step's rate isn't a film's etch rate. The functionals' values are def2-TZVPD single points by PySCF 2.15.1, in SMD water unless another continuum is named, on B3LYP-D4's structures, which a learned potential proposed, and with B3LYP-D4's vibrations. Any CCSD(T) is Psi4 1.11's DLPNO, with MP2's correction to the basis limit and ωB97M-V's solvation. The separate reactants are the cluster alone, and the etchant with its waters, each at 1 mol/L but for water, which is pure. Every method's barrier is along the path whose top is the lowest found by ωB97M-V, though it may start from a minimum beside that path, and every method's highest free energy is on that same path, which needn't be the lowest by the other methods. These calculations missed their check against measurements. ωB97M-V's barriers are 13 kJ/mol (17%) off on average for molecules in water, and order 49 of 53 clearly different pairs rightly, but its differences are about as far off as the measured ones are large. Against films' etch rates it's 27 kJ/mol (30%) off for Si, Ge and their compounds, and 44 (54%) too low for metals' oxides. It orders only 24 of 35 clear pairs of films rightly, and wrongly makes nitride faster than silica in dilute HF, and Ge slower than Si in H₂O₂."], "members": [{"member": "Si(OH)–O at a corner of the cage Si₄O₆, whose other corners bear H", "ωB97M-V": 62.5, "PBE0-D3(BJ)": 58.3, "r²SCAN-D4": 50.2, "LC-ωPBE-D3(BJ)": 61.4, "ωB97M-V in C-PCM": 72.0}, {"member": "SiF–O at a corner of the cage Si₄O₆, whose other corners bear H", "ωB97M-V": 29.5, "PBE0-D3(BJ)": 32.6, "r²SCAN-D4": 28.6, "LC-ωPBE-D3(BJ)": 32.1, "ωB97M-V in C-PCM": 35.3}, {"member": "SiH–O at a corner of the cage Si₄O₆, whose other corners bear H", "ωB97M-V": 52.9, "PBE0-D3(BJ)": 46.6, "r²SCAN-D4": 39.2, "LC-ωPBE-D3(BJ)": 49.0, "ωB97M-V in C-PCM": 65.6}, {"member": "Si(CH₃)–O at a corner of the cage Si₄O₆, whose other corners bear H", "ωB97M-V": 84.6, "PBE0-D3(BJ)": 79.8, "r²SCAN-D4": 70.0, "LC-ωPBE-D3(BJ)": 81.0, "ωB97M-V in C-PCM": 96.3}], "agreement": {"margin": 4.0, "all methods": {"on_each_member's_sign": {"agree": 4, "disagree": 0}, "on_each_pair's_order": {"agree": 6, "disagree": 0}}, "PBE0-D3(BJ) against ωB97M-V": {"on_each_member's_sign": {"agree": 4, "disagree": 0}, "on_each_pair's_order": {"agree": 6, "disagree": 0}, "mean_difference": -3.05, "mean_absolute_difference_as_percent_of_the_mean_size": 8.0, "mean_absolute_difference_in_changes_between_members_as_percent_of_their_mean_size": 16.5}, "r²SCAN-D4 against ωB97M-V": {"on_each_member's_sign": {"agree": 4, "disagree": 0}, "on_each_pair's_order": {"agree": 6, "disagree": 0}, "mean_difference": -10.4, "mean_absolute_difference_as_percent_of_the_mean_size": 18.1, "mean_absolute_difference_in_changes_between_members_as_percent_of_their_mean_size": 24.3}, "LC-ωPBE-D3(BJ) against ωB97M-V": {"on_each_member's_sign": {"agree": 4, "disagree": 0}, "on_each_pair's_order": {"agree": 6, "disagree": 0}, "mean_difference": -1.5, "mean_absolute_difference_as_percent_of_the_mean_size": 4.9, "mean_absolute_difference_in_changes_between_members_as_percent_of_their_mean_size": 12.6}, "ωB97M-V in C-PCM against ωB97M-V": {"on_each_member's_sign": {"agree": 4, "disagree": 0}, "on_each_pair's_order": {"agree": 6, "disagree": 0}, "mean_difference": 9.92, "mean_absolute_difference_as_percent_of_the_mean_size": 17.3, "mean_absolute_difference_in_changes_between_members_as_percent_of_their_mean_size": 13.1}}}, {"quantity": "the free energy of the whole reaction with the neutral reagent, between separate molecules with no explicit water at 25 °C, in kJ/mol", "methods_and_checks": ["Each cluster is a free molecule, whose name gives the bond that breaks after a dash, or as atoms 1 and 2 of its SMILES, and one step's rate isn't a film's etch rate. The functionals' values are def2-TZVPD single points by PySCF 2.15.1, in SMD water unless another continuum is named, on B3LYP-D4's structures, which a learned potential proposed, and with B3LYP-D4's vibrations. Any CCSD(T) is Psi4 1.11's DLPNO, with MP2's correction to the basis limit and ωB97M-V's solvation. The separate reactants are the cluster alone, and the etchant with its waters, each at 1 mol/L but for water, which is pure.", "Against eight measured equilibria, ωB97M-V's net reactions are 28 kJ/mol (109%) too favourable for the four in which HF replaces a borate's OH, and 6 (47%) off on average for the rest."], "members": [{"member": "Si(OH)–O at a corner of the cage Si₄O₆, whose other corners bear H", "ωB97M-V": -45.3, "PBE0-D3(BJ)": -48.8, "r²SCAN-D4": -52.0, "LC-ωPBE-D3(BJ)": -43.7, "CCSD(T)": -46.7, "ωB97M-V in C-PCM": -47.3}, {"member": "SiF–O at a corner of the cage Si₄O₆, whose other corners bear H", "ωB97M-V": -59.5, "PBE0-D3(BJ)": -63.2, "r²SCAN-D4": -66.3, "LC-ωPBE-D3(BJ)": -59.0, "CCSD(T)": -62.3, "ωB97M-V in C-PCM": -60.2}, {"member": "SiH–O at a corner of the cage Si₄O₆, whose other corners bear H", "ωB97M-V": -52.2, "PBE0-D3(BJ)": -56.9, "r²SCAN-D4": -60.0, "LC-ωPBE-D3(BJ)": -52.0, "CCSD(T)": -54.7, "ωB97M-V in C-PCM": -52.6}, {"member": "Si(CH₃)–O at a corner of the cage Si₄O₆, whose other corners bear H", "ωB97M-V": -39.7, "PBE0-D3(BJ)": -44.0, "r²SCAN-D4": -46.8, "LC-ωPBE-D3(BJ)": -39.4, "CCSD(T)": -42.1, "ωB97M-V in C-PCM": -39.2}], "agreement": {"margin": 4.0, "all methods": {"on_each_member's_sign": {"agree": 4, "disagree": 0}, "on_each_pair's_order": {"agree": 6, "disagree": 0}}, "PBE0-D3(BJ) against ωB97M-V": {"on_each_member's_sign": {"agree": 4, "disagree": 0}, "on_each_pair's_order": {"agree": 6, "disagree": 0}, "mean_difference": -4.05, "mean_absolute_difference_as_percent_of_the_mean_size": 8.2, "mean_absolute_difference_in_changes_between_members_as_percent_of_their_mean_size": 6.3}, "r²SCAN-D4 against ωB97M-V": {"on_each_member's_sign": {"agree": 4, "disagree": 0}, "on_each_pair's_order": {"agree": 6, "disagree": 0}, "mean_difference": -7.1, "mean_absolute_difference_as_percent_of_the_mean_size": 14.4, "mean_absolute_difference_in_changes_between_members_as_percent_of_their_mean_size": 5.4}, "LC-ωPBE-D3(BJ) against ωB97M-V": {"on_each_member's_sign": {"agree": 4, "disagree": 0}, "on_each_pair's_order": {"agree": 6, "disagree": 0}, "mean_difference": 0.65, "mean_absolute_difference_as_percent_of_the_mean_size": 1.3, "mean_absolute_difference_in_changes_between_members_as_percent_of_their_mean_size": 6.6}, "CCSD(T) against ωB97M-V": {"on_each_member's_sign": {"agree": 4, "disagree": 0}, "on_each_pair's_order": {"agree": 6, "disagree": 0}, "mean_difference": -2.28, "mean_absolute_difference_as_percent_of_the_mean_size": 4.6, "mean_absolute_difference_in_changes_between_members_as_percent_of_their_mean_size": 6.5}, "ωB97M-V in C-PCM against ωB97M-V": {"on_each_member's_sign": {"agree": 4, "disagree": 0}, "on_each_pair's_order": {"agree": 6, "disagree": 0}, "mean_difference": -0.65, "mean_absolute_difference_as_percent_of_the_mean_size": 1.8, "mean_absolute_difference_in_changes_between_members_as_percent_of_their_mean_size": 11.8}}}]}